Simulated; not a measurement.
{"step": "chain-C6* → CCCC* + C2*", "abbreviations": {"chain-C6": "a chain of bare carbon atoms, C6"}, "face": "NbSi₂(10-12)", "about": "Part of a survey of atoms and small clusters of C, B, Si and P, some with N or O, which a precursor or co-reactant might leave in the thermal atomic layer deposition of NbSi2 on itself. The slab was cut from the crystal at rev-vdW-DF2's lattice (a = 4.810, c = 6.607 Å), and is 7.6 Å thick, with its lowest 52% of atoms held and Si outermost. In rev-vdW-DF2 it had the lowest surface energy, by only 1 to 3%, of 24 endings of 6 low-index faces that aren't polar, each in its smallest cell, at chemical potentials midway between those of the film's equilibria with its two neighbouring solids. In rev-vdW-DF2's tests of this slab with Cl, CO and an adatom, a finer k-mesh than the energies' moved an energy of adsorption by up to 0.006 eV (0.5%), a wider cell (where the site was the same) by 0.01 eV (1.0%), and more held layers by 0.03 eV (2.5%), where the percentages are of those energies' mean size.", "method": "Plane-wave PAW DFT in our DFT code. rev-vdW-DF2 made the structures and vibrations, from starts that learned potentials proposed, and r²SCAN+rVV10, optB88-vdW and RPBE are single points on those structures. optB88-vdW is close kin to rev-vdW-DF2, so their agreement shows little, and RPBE has no dispersion, so it binds large fragments too weakly. A star marks what is adsorbed. Each fragment is alone in its cell on a clean face, where a film that grows is crowded and rough. Energies are electronic, with no zero-point energy unless they say so. The slab is Nb27Si60, with its lowest 45 atoms held, in a cell of 1.53 nm² by 22.5 Å, with a dipole correction. Its k-mesh is 2×2 shifted for structures and 3×3 shifted for energies, which are extrapolated from a Gaussian smearing of 0.2 eV. Each energy had a search for lower electronic states. rev-vdW-DF2's also tested for a magnet, and the other methods have spin only where it found one. Wavenumbers are with the slab held still, so by the reduced mass the stretch of a bond to one of its atoms is too low, by up to about half where that atom is much the lighter. Reactants and products are each at their lowest found, and apart, from runs that aren't among those timed here. Atoms count as bonded within 1.22 times the sum of their covalent radii plus 0.1 Å, and hollows of different stacking aren't told apart.", "search": "The learned potential PET-MAD began 18 scans and 40 guesses with the bonds half made, and refined the lowest, which it also tried at 24 other places. Another learned potential climbed from 32 copies of the lowest tops. DFT tried 1 of the lowest paths, and a lower one may exist. Moves between sites and conformers are taken to be faster than the step. One calculator jumped between all these structures, which is the likely cause of any warning on its trajectory's energy.", "known_errors": ["Against 15 barriers of small molecules on Ru, Rh, Ir and NiAl, derived from measurements (three are those of functionals that match molecular beams, one of them RPBE), the mean absolute error was 0.41 eV (46% of the mean size) in rev-vdW-DF2, 0.50 (55%) in r²SCAN+rVV10, 0.35 (39%) in optB88-vdW and 0.16 (18%) in RPBE. On average rev-vdW-DF2 put the 7 from the gas 0.56 eV (77%) too low, the 5 splittings on the surface 0.29 eV (31%) too low and the 3 recombinations 0.28 eV (22%) too high. In rev-vdW-DF2, 29 differences between them of over 0.2 eV (0.87 on average) were 58% off, and 86% had the right sign. So rev-vdW-DF2 missed our pass mark (0.2 eV and 25%, with differences under 50% off and 85% right in sign). RPBE met it. Trends between faces are barely tested. No measured case had a halogen, a precursor or a large ligand, or was on Mo or a silicide.", "No measured case had B, Si, P, a bare cluster or a C–C scission, and the error in an energy of formation grows with each atom.", "A random 162 steps were searched again on PET-MAD alone, about three times as hard and from another seed. In rev-vdW-DF2 its top was over 0.1 eV lower (about 14% of a typical barrier) in 24, and that much higher in 11. Only 10 of the lower ones were converged saddles that lead to the products, and those were at most 0.5 eV lower.", "As a test of the program alone, VASP made r²SCAN+rVV10 single points on the same structures for 1099 steps of smaller fragments without spin. Its barriers differed from our DFT code's by a mean 0.004 eV (0.6% of their mean size), and by at most 0.03."], "outcome": "The top is a saddle that was converged on DFT's forces, with a negative curvature along its mode. DFT relaxations from its two sides gave the structures before and after it. Those could stop at 0.05 eV/Å, so either may be a shelf and no true minimum.", "top_above_the_reactants_eV": {"rev-vdW-DF2": 0.95, "r²SCAN+rVV10": 0.98, "optB88-vdW": 0.97, "RPBE": 0.88, "range": "0.10 eV, 11% of their mean size (0.03 eV without RPBE)"}, "reaction_energy_eV": {"rev-vdW-DF2": -0.01, "r²SCAN+rVV10": -0.23, "optB88-vdW": 0.01, "RPBE": -0.07, "range": "0.24 eV, of values near zero (0.24 eV without RPBE)", "signs": "too near zero to tell"}, "rates": {"about": "By transition-state theory, at kT/h over the highest in free energy of the top and the two sides, with no tunnelling, diffusion or count of equivalent paths. Where two fragments meet, a constant is per site, and is to be multiplied by both coverages. The adsorbate's atoms vibrate harmonically on a rigid slab, with imaginary modes and those under 50 cm⁻¹ raised to that, which understates the entropy of what is loosely bound.", "°C": [200, 300, 400], "forward": {"rev-vdW-DF2_zero_point_change_to_the_top_eV": -0.09, "rev-vdW-DF2_prefactor_over_the_top_at_300_°C_per_s": "2.3e+13", "log10_rate_constant_per_s": {"rev-vdW-DF2": [4.1, 5.8, 7.0], "r²SCAN+rVV10": [3.8, 5.5, 6.8], "optB88-vdW": [3.8, 5.6, 6.8], "RPBE": [4.8, 6.4, 7.5], "range": [1.0, 0.9, 0.7], "range_without_RPBE": [0.3, 0.3, 0.2]}}, "backward": {"rev-vdW-DF2_zero_point_change_to_the_top_eV": -0.05, "rev-vdW-DF2_prefactor_over_the_top_at_300_°C_per_s": "8.9e+12", "log10_rate_constant_per_s": {"rev-vdW-DF2": [3.2, 4.9, 6.2], "r²SCAN+rVV10": [0.5, 2.7, 4.3], "optB88-vdW": [3.2, 4.9, 6.2], "RPBE": [3.2, 5.0, 6.2], "range": [2.7, 2.3, 1.9], "range_without_RPBE": [2.7, 2.2, 1.9]}}}, "in_rev-vdW-DF2": {"apart": {"chain-C6*": "C to 2 Nb and 1 Si; C to 1 Nb and 1 Si (×4); C to 1 Nb and 2 Si", "C2*": "C to 2 Nb and 1 Si (×2)", "CCCC*": "C to 1 Nb and 2 Si (×2); C to 1 Nb and 1 Si; C to 2 Nb"}, "along_the_path": {"before": {"eV_against_the_top_on_the_structures_mesh": -0.8, "parting_C2–C3_Å": 1.48, "bonded": "C to 2 Nb and 1 Si; C to 1 Nb and 1 Si (×3); C to 2 Nb; C to 1 Nb and 2 Si"}, "top": {"eV_against_the_top_on_the_structures_mesh": 0.0, "parting_C2–C3_Å": 2.07, "bonded": "C to 2 Nb and 1 Si (×2); C to 1 Nb and 1 Si (×2); C to 2 Nb; C to 1 Nb and 2 Si"}, "after": {"eV_against_the_top_on_the_structures_mesh": -0.6, "parting_C2–C3_Å": 2.97, "bonded": "C to 2 Nb and 1 Si (×2); C to 1 Nb and 1 Si (×2); C to 2 Nb; C to 1 Nb and 2 Si"}}, "at_the_top": {"bonds_to_the_slab_Å": {"C1–Si(s)": [1.89], "C1–Nb(s)": [2.34, 2.38], "C2–Si(s)": [1.87], "C2–Nb(s)": [2.26, 2.78], "C3–Si(s)": [1.89], "C3–Nb(s)": [2.32], "C4–Nb(s)": [2.46, 2.47], "C5–Si(s)": [1.93], "C5–Nb(s)": [2.35], "C6–Si(s)": [1.9, 1.91], "C6–Nb(s)": [2.3]}, "own_bonds_Å": {"C1–C2": 1.37, "C3–C4": 1.36, "C4–C5": 1.43, "C5–C6": 1.45}, "bader_charge_e": -5.38, "bader_charges_e": {"C1": -1.08, "C2": -0.9, "C3": -0.79, "C4": -0.42, "C5": -0.68, "C6": -1.51}, "work_function_eV": {"clean": 4.98, "with_it": 4.94}, "d_band_centre_of_the_bonded_atoms_when_clean_eV": 0.61, "largest_move_of_a_slab_atom_Å": 0.68, "wavenumbers_cm-1": "447i 266 318 372 392 446 467 499 506 531 561 573 609 715 904 1155 1326 1451", "structure_Å": "C1 0.00 0.00 0.53; C2 0.95 0.94 0.81; C3 0.04 2.79 0.68; C4 -1.27 2.61 0.39; C5 -2.43 1.78 0.52; C6 -3.78 2.30 0.33; Nb(s) 0.21 1.51 -1.25; Nb(s) 1.57 -1.32 -0.68; Si(s) -1.84 -0.01 0.12; Si(s) 2.70 1.07 0.16; Si(s) 1.10 4.01 -0.31; Nb(s) -2.65 2.71 -1.64; Si(s) -5.19 1.42 -0.58; Si(s) -4.18 4.16 0.15"}}, "run_times": ["a search for a fragment's poses with the learned potential PET-MAD (93 atoms): 704 s on 16 vCPUs (AMD EPYC).", "a search for a step's saddles with the learned potential PET-MAD (93 atoms): 1,096 s on 16 vCPUs (Intel Xeon).", "rev-vdW-DF2 search for a saddle and its ends in our DFT code, with the learned potential PET-MAD choosing the steps (93 atoms): 349 s on 16 vCPUs (AMD EPYC).", "rev-vdW-DF2 relaxation of a slab in our DFT code (87 atoms): 33 s on 16 vCPUs (AMD EPYC).", "rev-vdW-DF2 single point on a slab in our DFT code, with a search for lower electronic states, 3 runs (87 to 93 atoms): 16 to 415 s each on 16 vCPUs (AMD EPYC, Intel Xeon).", "r²SCAN+rVV10 single point on a slab in our DFT code, with a search for lower electronic states, 2 runs (87 to 93 atoms): 126 to 139 s each on 16 vCPUs (AMD EPYC).", "optB88-vdW single point on a slab in our DFT code, with a search for lower electronic states, 2 runs (87 to 93 atoms): 36 to 80 s each on 16 vCPUs (AMD EPYC, Intel Xeon).", "RPBE single point on a slab in our DFT code, with a search for lower electronic states, 2 runs (87 to 93 atoms): 31 to 73 s each on 16 vCPUs (AMD EPYC, Intel Xeon).", "searches for saddles and their ends with a learned potential, and not DFT (93 atoms): 15 s on one shared H100.", "rev-vdW-DF2 force constants of an adsorbate by finite differences in our DFT code (93 atoms): 451 s on 16 vCPUs (AMD EPYC)."]}